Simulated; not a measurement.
{"formula": "Ba3MgNp2O9", "space_group": "P-3m1", "property": "effective masses", "method": {"name": "r²SCAN without spin–orbit coupling or phonons, as the bare bands' conductivity masses, averaged over each edge's carriers at 300 K", "program": "The DFT code and BoltzTraP2 26.3.1"}, "notes": ["A carrier's mass is the harmonic mean over directions.", "The distance to the next band is the least at one k-point, among the states within 0.1 eV of the edge.", "The masses are averaged over magnetic domains.", "The moments are held in their order, which a real crystal may have lost at 300 K. Another order, even of nearly the same energy, can halve or double a heavy mass.", "In reality an actinide's 5f bands are much changed by spin–orbit coupling and by correlation, which are left out, so the figures for any edge that is made of them are only a rough guide.", "The remaining notes are on the crystal's structure and ground state.", "A partly filled 5f shell has several states in r²SCAN, and a calculation can end in one that is up to 0.1 eV per atom above the lowest, with another gap and another ranking of the magnetic orders.", "The ground state's moments on neptunium are the spins alone, without the orbital moments that spin–orbit coupling brings. The real moments on neptunium, and their order, may be quite different, or they may vanish.", "r²SCAN puts the filled 5f levels of neptunium too high and the empty ones too low, so the real gap may be much wider than r²SCAN's, as it was by 1.5 to 2 eV in our tests of three dioxides.", "With spin–orbit coupling a gap in r²SCAN is usually too narrow, so it needn't be nearer the real one than the gap without.", "r²SCAN can choose the wrong magnetic order, or give one to a crystal that really has none."], "caution": "Some of these results are doubtful; see the notes after them.", "structure": {"cell": {"a": 6.013, "c": 7.404}, "sites": [["Ba", "1a", 0, 0, 0], ["Ba", "2d", "1/3", "2/3", 0.346], ["Mg", "1b", 0, 0, 0.5], ["Np", "2d", "1/3", "2/3", 0.8219], ["O", "3e", 0.5, 0, 0], ["O", "6i", 0.1668, 0.8332, 0.6657]], "relaxed_in": "r²SCAN", "starting_structure": "a calculated one from the Alexandria database"}, "values": {"electron_mass_mₑ": 5.2, "electron_masses_by_direction_mₑ": {"in the ab plane": 3.7, "along c": 30}, "electron_density_of_states_mass_mₑ": 6.7, "effective_density_of_conduction_states_at_300_K_per_cm3": 4.4e+20, "distance_to_the_next_conduction_band_of_its_spin_eV": 0.03, "hole_mass_mₑ": 4.3, "hole_masses_by_direction_mₑ": {"in the ab plane": 4.1, "along c": 4.6}, "hole_density_of_states_mass_mₑ": 4.4, "effective_density_of_valence_states_at_300_K_per_cm3": 2.3e+20, "distance_to_the_next_valence_band_of_its_spin_eV": 0.27}, "ground_state": {"method": "r²SCAN", "program": "dft", "energy_above_hull_meV_per_atom": 35, "magnetic_order": "antiferromagnetic", "kind_of_order_is_decided_in_this_method": false}, "notes_on_the_results": {"notes": ["The gap of these bands, 0.69 eV, is well under HSE06's, 2.61, so their edges may be other states than the real ones, or have other shapes.", "The magnetic cell is twice as large as the crystal's primitive cell. That folds the bands, so the next band can be the same one, brought from another wavevector.", "The remaining notes are on the crystal's structure and ground state.", "The magnetic order is undecided, since the lowest states are too close to rank with confidence.", "In its magnetic order, a distortion strains the crystal by up to 0.6% and shifts atoms by up to 0.02 Å, which is averaged out in the structure that is given."], "on_the_method": {"known_error": "We have no test on magnets or on bands as narrow as its electrons' and holes', whose masses depend strongly on the functional, and whose real carriers often hop as small polarons."}}, "run_times": {"this_property": ["r²SCAN single point with band energies, 5 runs (30 atoms, 80 k-points, spin-polarised): from 3.2 min (bands at 39 k-points) to 9.9 min (bands at 320 k-points) on 16 vCPUs (Intel Xeon), summing to 34 min.", "BoltzTraP2, band interpolation and Boltzmann transport (30 atoms, 16 bands, 501 irreducible k-points): 6 s on 4 vCPUs (AMD EPYC).", "Together these used 9.0 vCPU-hours."]}}